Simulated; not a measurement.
{"material": "amorphous Si₅₀B₄₅Ti₅ oxide", "nominal_atomic_percent": {"B": 16.22, "O": 63.96, "Si": 18.02, "Ti": 1.8}, "how_its_cells_were_made": "The learned potential PET-MAD-S 1.6 cooled 6 melts of about 99 atoms (starting temperature 4200 to 4500 K) at 120 K/ps, with its pressure corrected to DFT's, to 45% of their starting temperature, and then to 300 K in a few ps. VASP, in r²SCAN+rVV10 without spin, then relaxed each glass's atoms and volume at 0 K. Springs kept the hot anions from pairing. So fast a quench leaves more disorder than a real glass has, and the composition may really crystallise or unmix.", "cell": "Number 4 of 6. One cell's values scatter about the glass's.", "atoms_in_the_cell": {"B": 16, "O": 62, "Si": 18, "Ti": 1}, "structure": {"method": "A learned potential's quench, last relaxed in r²SCAN+rVV10 by our DFT code.", "cubic_cell_side_angstrom": 11.115, "positions_angstrom": {"B": [[5.25, 3.24, 7.87], [9.37, 9.4, 2.29], [9.98, 10.99, 9.02], [6.85, 4.77, 9.08], [5.21, 3.41, 5.36], [0.95, 7.24, 0.49], [7.91, 1.66, 6.81], [0.03, 4.77, 8.32], [5.55, 8.37, 9.28], [7.55, 3.98, 5.95], [7.63, 6.51, 3.64], [7.12, 9.76, 2.77], [0.82, 6.88, 4.78], [9.67, 7.64, 3.98], [4.93, 8.74, 2.21], [7.65, 0.71, 9.24]], "O": [[0.34, 8.45, 0.3], [10.14, 0.19, 7.7], [4.9, 2.46, 8.91], [3.59, 8.81, 2.55], [10.56, 6.95, 4.75], [10.11, 3.84, 2.79], [8.09, 3.02, 6.75], [4.92, 9.37, 9.94], [8.63, 7.48, 7.23], [5.99, 4.4, 8.05], [0.94, 9.54, 6.99], [1.34, 4.67, 7.97], [2.89, 10.31, 5.44], [7.34, 9.65, 6.44], [0.67, 0.6, 5.63], [7.6, 10.36, 3.9], [7.96, 5.46, 8.73], [1.88, 7.04, 1.46], [2.04, 3.49, 5.76], [1.61, 7.66, 3.98], [0.6, 6.2, 10.8], [7.65, 3.52, 1.52], [3.6, 5.33, 6.87], [3.72, 6.26, 3.14], [8.09, 5.22, 6.03], [3.96, 0.58, 10.37], [5.43, 4.92, 1.58], [1.37, 6.02, 5.65], [7.45, 1.14, 7.97], [5.35, 2.54, 0.45], [3.21, 8.13, 6.91], [9.53, 5.05, 0.56], [6.28, 6.37, 3.73], [10.74, 4.2, 9.49], [4.27, 3.53, 4.37], [6.5, 3.77, 5.09], [8.05, 9.23, 1.92], [1.24, 10.55, 3.35], [8.31, 7.51, 4.28], [6.62, 0.8, 10.13], [10.08, 8.43, 2.95], [10.97, 10.33, 9.65], [0.67, 3.74, 0.79], [9.98, 10.59, 2.04], [6.63, 4.48, 10.38], [9.78, 10.0, 5.5], [6.02, 7.35, 6.56], [2.34, 9.53, 10.2], [6.79, 8.61, 8.75], [1.07, 10.99, 0.75], [8.36, 5.74, 2.78], [5.4, 7.57, 1.63], [10.29, 5.44, 7.5], [5.77, 9.75, 2.55], [3.32, 10.48, 8.04], [8.13, 0.94, 5.7], [4.88, 7.18, 9.03], [8.84, 0.21, 9.69], [4.88, 2.88, 6.6], [0.26, 1.67, 2.44], [1.74, 3.71, 3.18], [2.71, 1.48, 4.17]], "Si": [[2.68, 7.47, 2.79], [0.44, 3.25, 2.32], [8.89, 4.5, 1.93], [7.21, 8.26, 7.21], [3.64, 10.29, 9.63], [8.76, 5.87, 7.37], [5.22, 6.2, 2.51], [10.96, 4.79, 10.97], [2.59, 9.62, 6.87], [2.07, 4.9, 6.55], [5.21, 1.6, 10.24], [10.95, 10.62, 6.47], [8.21, 10.48, 5.37], [0.87, 9.83, 10.78], [2.7, 3.07, 4.35], [1.9, 0.18, 4.63], [6.27, 3.85, 0.71], [0.35, 0.1, 2.17]], "Ti": [[4.44, 6.87, 7.3]]}}, "density": {"method": "The volume that VASP's r²SCAN+rVV10 gave after the learned potential's quench.", "known_error": "It was 4% from the measured density (root mean square) in 45 oxide glasses and dense films.", "g_per_cm3": 2.08}, "thermal_conductivity": {"method": "Calculated by the harmonic theory of Allen and Feldman, in r²SCAN+rVV10 without spin, by our plane-wave PAW DFT code. That relaxed the cell's atoms again at its volume, to 0.003 eV/Å, and found its force constants by perturbation theory, at 500 eV and Γ. They were interpolated to 4×4×4 wavevectors, with the long-ranged forces of the Born charges. A mode's diffusivity sums its couplings to the others by the heat flux, and we gave that sum's delta function a Gaussian's standard deviation of 1.8 meV, which is four spacings of the lower half of the modes. The modes have Bose–Einstein statistics, and the structure is frozen at every temperature. Anharmonicity, the long free paths of sound waves, any electrons' heat and a film's interfaces are left out.", "known_error": "It usually reads low, and it failed its check on films. For about 55 bulk oxide glasses at room temperature, it gave a median 0.8 of the measured value, and 0.65 to 1.1 for eight in ten. About a quarter of those were measured as diffusivities, which we multiplied by our own heat capacities. For 19 oxide and nitride films the median was 0.8 too, but that range was 0.5 to 1.6, and it predicted the changes between one laboratory's films no better than assuming none. In–Zn and In–Ga–Zn oxides read 0.45 to 0.75, and no oxide of Hf or Zr could be checked. Other temperatures are nearly unchecked, and the cold values can be much lower still, as Si₃N₄'s was at 100 K.", "cautions": ["Some of these results are doubtful; see the notes after them."], "at_300_k_w_per_m_k": 0.68, "along_x_y_and_z_at_300_k_w_per_m_k": [0.846, 0.618, 0.577], "by_temperature_w_per_m_k": {"100 K": 0.352, "150 K": 0.468, "200 K": 0.557, "250 K": 0.625, "300 K": 0.68, "400 K": 0.763, "500 K": 0.82, "600 K": 0.86}, "notes_on_the_results": {"cautions": ["In this cell, some interpolated modes away from Γ are imaginary, and are left out."]}}, "dielectric_response": {"method": "Perturbation theory in r²SCAN+rVV10 by our DFT code, on a shifted 2×2×2 mesh, with the ions' part from the harmonic modes at Γ. One soft mode can dominate that part in a cell.", "known_error": "These weren't themselves checked against measurements. In 356 oxide cells both constants were a median 2% above those of a method in VASP, whose static constant erred by about 25% against measured oxides. That one was 1.6 to 1.8 times too high for five of nine films with much La or Zr, and only 0.4 to 0.6 of the four highest measured constants, those of Nb₂O₅, SrTa₂O₆, LaLuO₃ and a bismuth borate.", "electronic_dielectric_constant": 2.17, "static_dielectric_constant": 3.63, "mean_born_charges_e": {"B": 2.23, "O": -1.58, "Si": 3.26, "Ti": 3.41}}, "run_times": ["r²SCAN+rVV10 relaxation, perturbation theory with a field and Allen–Feldman sums in our DFT code (97 atoms): 389 s on 16 vCPUs (AMD EPYC)."]}